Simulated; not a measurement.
{"formula": "Fe6RhIr3", "space_group": "P2_1/m", "property": "magnetic ground state among collinear orders", "method": {"name": "r²SCAN", "program": "dft", "known_error": "On metals of V to Ni other than oxides and halides in our tests, it told rightly whether a magnet has a net moment or is an antiferromagnet in 82 of 96, made strong magnets' net moments 14% too large on average, and gave moments to 13 of 22 that have no magnetic order. Its competing phases and elements may have used any of our builds. Put on one zero, their energies agreed within 0.13 meV per atom in nine of ten, but about one magnetic run in fifty ended in another state."}, "notes": ["The moments are spins alone, and a site's is that within a sphere whose radius is about 0.4 of its atom's shortest bond.", "A label such as Fe1 counts that element's sites, in the structure's order.", "The values with spin–orbit coupling rest on a further run, with no atom moved and the spins started along c. All the others leave it out.", "Moments that are too large can reverse the polarisation's sign, as they do in iron.", "r²SCAN puts the magnetic metals Cr, Fe and Co too low in energy beside many of their compounds, so one that has been made can seem unstable, most of all where that element is among its competing phases.", "In our tests r²SCAN made most magnetic metals' net moments too large, a few by over half. A weak moment can be several times too large, and even a large one may not be real.", "The magnetic orders were compared without spin–orbit coupling, which is strong on Rh and Ir, and can change which is lowest."], "caution": "Some of these results are doubtful; see the notes after them.", "structure": {"cell": {"a": 7.295, "b": 4.214, "c": 9.887, "beta": 119.49}, "sites": [["Fe", "2e", 0.0473, 0.25, 0.2035], ["Fe", "2e", 0.0486, 0.25, 0.6985], ["Fe", "2e", 0.2454, 0.25, 0.994], ["Fe", "2e", 0.4431, 0.25, 0.799], ["Fe", "2e", 0.6571, 0.25, 0.6013], ["Fe", "2e", 0.8552, 0.25, 0.4008], ["Rh", "2e", 0.6498, 0.25, 0.1006], ["Ir", "2e", 0.2496, 0.25, 0.5013], ["Ir", "2e", 0.4493, 0.25, 0.2983], ["Ir", "2e", 0.8499, 0.25, 0.9008]], "relaxed_in": "r²SCAN", "starting_structure": "a calculated one from the Alexandria database"}, "values": {"magnetic_order": "ferromagnetic", "kind_of_order_is_decided_in_this_method": true, "net_moment_μB_per_formula_unit": 22.93, "magnetisation_T": 2.02, "site_moments_μB": {"Fe1": 3.31, "Fe2": 2.89, "Fe3": 3.36, "Fe4": 3.35, "Fe5": 3.31, "Fe6": 3.26, "Rh": 1.11, "Ir1": 0.97, "Ir2": 0.96, "Ir3": 0.96}, "spin_polarisation_at_fermi_level_percent": -59, "with_spin_orbit": {"sizes_of_spin_moments_μB": {"Fe": {"from": 2.9, "to": 3.36}, "Rh": 1.12, "Ir": 0.95}, "net_spin_moment_μB_per_formula_unit": 22.94}, "without_it_on_the_same_k_points": {"sizes_of_spin_moments_μB": {"Fe": {"from": 2.9, "to": 3.37}, "Rh": 1.12, "Ir": 0.98}, "net_spin_moment_μB_per_formula_unit": 23.1}, "list_of_orders": [{"order": "parallel spins", "energy_meV_per_magnetic_atom": 0}, {"order": "spins opposed in all of the Fe2–Fe5 pairs at 2.53 Å, none of the Fe2–Fe3 pairs at 2.54 Å, none of the Fe2–Fe6 pairs at 2.56 Å, none of the Fe5–Fe5 pairs at 3.03 Å and none of the Fe3–Fe4 pairs at 3.04 Å", "energy_meV_per_magnetic_atom": 70}, {"order": "spins opposed in none of the Fe2–Fe5 pairs at 2.53 Å, none of the Fe2–Fe3 pairs at 2.54 Å, none of the Fe2–Fe6 pairs at 2.56 Å, none of the Fe5–Fe5 pairs at 3.03 Å and all of the Fe3–Fe4 pairs at 3.04 Å", "energy_meV_per_magnetic_atom": 73}]}, "ground_state": {"method": "r²SCAN", "program": "dft", "energy_above_hull_meV_per_atom": 17}, "notes_on_the_results": {"notes": ["By their coarse meshes of k-points, the list's energies can be several meV off.", "The polarisation is averaged over about 0.1 eV, and is negative since it favours the minority spin.", "This is the lowest state found from 54 collinear starts. The list's distances and energies, per Fe, are from rougher runs with fewer k-points, on the structure relaxed from parallel spins. With the two compared states relaxed and with the full k-points, the best other state lies 64 meV per Fe higher. The list leaves out further states, from +75 up."]}}